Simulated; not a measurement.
{"formula": "Ca2BiGaO6", "space_group": "P2_1/c", "property": "point defect", "of": {"defect": "Ca vacancy"}, "method": {"name": "r²SCAN supercell at one k-point, searched from several starting structures in PBEsol, corrected for its size, and set against HSE06's band edges", "program": "VASP 6.6.1, with our DFT code for the band edges and the permittivity, and pydefect 0.10.1 for the correction"}, "notes": ["Charges from +4 to −2 were calculated, in a supercell of 80 atoms whose images lie 11.0 Å apart. There, at one mean-value k-point, away from Γ, VASP relaxed 70 defect structures with PBEsol, and then, with r²SCAN, the best at each charge that the defect held. A relaxation stops, often at its first step in the second functional, once it is predicted to gain under 4 meV more in the first or 8 meV in the second, and that gain is counted. One that runs out of steps may have up to 50 meV left. The size correction (after Kumagai and Oba) uses a static permittivity of 17 to 24 by axis.", "At a charge of 0 or above, the vacancy's holes can bond the anions around it in many ways. So further starting structures brought those anions together, or moved one towards the empty site. The most promising new structures, if any, were also relaxed in r²SCAN, and count where it finds them clearly lower. A still lower one isn't ruled out.", "The remaining notes are on the crystal's structure and ground state.", "The gap in r²SCAN is typically 20 to 30% too narrow, by our tests."], "caution": "Some of these results are doubtful; see the notes after them.", "structure": {"cell": {"a": 5.487, "b": 5.65, "c": 9.539, "beta": 124.71}, "sites": [["Ca", "4e", 0.2663, 0.0554, 0.7512], ["Bi", "2a", 0, 0, 0], ["Ga", "2d", 0.5, 0, 0.5], ["O", "4e", 0.1553, 0.0369, 0.2575], ["O", "4e", 0.2585, 0.6955, 0.0529], ["O", "4e", 0.3626, 0.2083, 0.0536]], "relaxed_in": "r²SCAN", "starting_structure": "a calculated one from the Alexandria database"}, "values": {"host_band_gap_eV": 2.75, "stable_charges": [4, 3, 2, -2], "transition_levels": [{"charges": "+4/+3", "above_valence_band_eV": 0.35, "below_conduction_band_eV": 2.39}, {"charges": "+3/+2", "above_valence_band_eV": 0.42, "below_conduction_band_eV": 2.33}, {"charges": "+2/-2", "above_valence_band_eV": 1.51, "below_conduction_band_eV": 1.23}], "formation_energy_with_fermi_level_at_valence_band_top_eV": {"+4": -0.53, "+3": -0.17, "+2": 0.25, "+1": 1.96, "0": 3.37, "-1": 4.93, "-2": 6.29}, "formation_energy_with_fermi_level_in_mid_gap_eV": 2.99, "growth_for_these_energies": {"chemical_potentials_from_elements_at_0_K_eV": {"Ca": -6.48}, "in_equilibrium_with": ["the phases into which the crystal would decompose, in its place", "solid Ca₄Bi₂O₉ (structure by analogy)", "solid Ca₂Bi₂O₇ (structure by analogy)", "solid CaGa₂O₄ from the Materials Project", "solid Bi₂Ga₄O₉ from the Materials Project"]}, "unpaired_electrons": {"+4": 0, "+3": 1, "+2": 0, "-2": 0}, "capture_of_a_carrier": {"charge_before": -1, "captures": "electron", "zero_phonon_line_eV": 1.38, "relaxation_energy_eV": 0.67, "mean_phonon_energy_meV": 48, "huang_rhys_factor": 14.0, "classical_barrier_to_nonradiative_capture_eV": 0.19, "emission_peak_if_radiative_eV": 0.71, "emission_width_at_300_K_eV": 0.5}}, "ground_state": {"method": "r²SCAN", "program": "our DFT code", "energy_above_hull_meV_per_atom": 8, "magnetic_order": "none"}, "notes_on_the_results": {"notes": ["Aligned by the mean electrostatic potential, HSE06's valence-band top lies 0.78 eV below r²SCAN's, and its conduction-band bottom 0.08 eV above r²SCAN's, whose gap is 1.89 eV with the supercell's settings. These values leave out spin–orbit coupling, which widens the ground state's gap by 0.02 eV. Unless it is said below, a deep level stays put while those edges move, so its depth changes by that edge's shift.", "The level (+2/−2) takes more than one electron at once (negative U), and there the charge +1 lies 0.20 eV higher, 0 lies 0.10 eV higher and −1 lies 0.15 eV higher.", "At a charge of −2, its 8 nearest O (at first 2.33 to 2.80 Å away) move about 0.15 Å outwards. At a charge of +2, one O atom nearby moves 2.7 Å, into the empty site, and then has 2 O at 1.44 Å. At a charge of +3, with one unpaired electron and 43% of the atoms' spin on one O, one O atom nearby moves 2.7 Å, into the empty site, and then has 2 O at 1.43 Å. At a charge of +4, one O atom nearby moves 2.7 Å, into the empty site, and then has 2 O at 1.44 Å, and 5 atoms have between them formed 3 O–O bonds of 1.43 to 1.47 Å.", "At a charge of 0 it or the atoms near it can rearrange, but the best such structure that was found misses being stable by 0.10 eV where it comes nearest: its 8 nearest O (at first 2.33 to 2.80 Å away) move by up to 0.2 Å outwards and 0.4 Å inwards, and two O have formed a bond of 1.50 Å.", "By these energies the crystal can't form from O₂ at 1000 K and 1 bar (−1.10 eV for O), so, of the growths that its competing phases allow, the one that needs the least of that gas is taken, whether or not it is the best. These energies put the crystal 8 meV per atom above its competing phases of other formulas, which is within the functional's error, so it is taken as level with them, which narrows the chemical potentials' range or fixes them.", "At a charge of −1 the defect can capture an electron from the conduction-band bottom, which frees 1.38 eV. The atoms then move, by 2.0 amu^½ Å in mass-weighted distance, and give 0.67 eV to phonons, so the emission peaks at 0.71 eV. Of that relaxation, 0.29 eV is the correction for the cell's size, mostly for the ions' polarisation beyond it. The motion and its forces are only those within the cell. By the forces that set off that motion, the phonons' mean energy is 48 meV, and so the Huang–Rhys factor is 14. That makes the band 0.42 eV wide at half its height in the cold, and 0.50 eV at 300 K. The two states' parabolas cross 0.19 eV up, which is the classical barrier to capture without light. Any error in HSE06's gap passes into these energies. This capture is at the level (−1/−2), 1.37 eV above the valence-band top and 1.38 eV below the conduction-band bottom. That isn't among the levels above, since the state at a charge of −1 misses being stable by 0.15 eV where it comes nearest. In that state, with one unpaired electron and 74% of the atoms' spin on two O, its 8 nearest O (at first 2.33 to 2.80 Å away) move about 0.15 Å outwards. Stiff modes rule the phonons' mean energy, so the Huang–Rhys factor is a lower bound. In our tests in GaN, this method's emission peaks were 0.15 to 0.9 eV too low.", "With the Fermi level less than 0.13 eV above the valence-band top its energy is below zero, so it would form until it had pushed the Fermi level back.", "The level (+4/+3) lies inside r²SCAN's own valence band, and would leave the gap if it moved with that edge to HSE06's. The level (+3/+2) lies inside r²SCAN's own valence band, and would leave the gap if it moved with that edge to HSE06's. By this method, the last hole at a charge of +4 and +3 is bound hardly more deeply, if at all, than one that traps itself in the perfect crystal, which gains 0.43 eV with its self-interaction avoided. So it may belong or pass to the host, and those charges may not be stable. The charge +3 is stable by only 0.03 eV, which is within this method's error, so it may not be stable at all. Only the nearest neighbours are listed, so longer bonds may be left out. In such a compound of Bi, HSE06's gap may be too wide as well as too narrow, and the levels' depths err with it. The edges' error also passes into the formation energies of charged states, and of those with a shallow or localised carrier."], "on_the_method": {"known_error": "This sort of defect wasn't checked systematically, but donors' levels deeper than 0.1 eV were 0.4 eV from measured ones on average, and anion vacancies' 0.6 eV; formation energies were 0.5 eV off for Schottky and Frenkel pairs, nearly all in halides, and a like calculation of neutral oxygen vacancies was 0.8 eV off."}}, "run_times": {"this_property": ["Our DFT code, r²SCAN single point (20 atoms, 36 k-points): 17 s on 4 vCPUs (Intel Xeon).", "Our DFT code, HSE06 single point with band energies (20 atoms, 40 k-points, bands at 3 k-points): 2.1 min on 16 vCPUs (Intel Xeon).", "Our DFT code, r²SCAN single point with band energies (20 atoms, 72 k-points, bands at 4 k-points): 31 s on 4 vCPUs (Intel Xeon).", "Our DFT code, r²SCAN DFPT Γ-point phonons, permittivity and Born charges with their ground state (20 atoms, 75 k-points, further k-points of its own for the field's response): 2.8 min on 16 vCPUs (Intel Xeon).", "pydefect, finite-size charge corrections, 62 runs: 2 to 5 s each on 4 vCPUs, summing to 2.7 min.", "Its runs, timed or not, include those on the perfect crystal, and any on an element, but not those behind its hull of competing phases."]}}